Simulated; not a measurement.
{"formula": "YMoB4", "space_group": "Pbam", "property": "effective masses", "method": {"name": "r²SCAN without spin–orbit coupling or phonons, as the bare bands' conductivity masses, averaged over each edge's carriers at 300 K", "program": "The DFT code and BoltzTraP2 26.3.1", "known_error": "In our tests against HSE06 with spin–orbit coupling, r²SCAN's mean masses were 8% off for the electrons of 12 semiconductors and 13% off for the holes of nine, which were mostly too light."}, "notes": ["A carrier's mass is the harmonic mean over directions.", "The distance to the next band is the least at one k-point, among the states within 0.1 eV of the edge.", "Coordinates of k are in the reciprocal axes of the conventional cell.", "The remaining notes are on the crystal's structure and ground state.", "In an intermetallic compound, boride, carbide or silicide of a transition metal, the gap in r²SCAN can be too wide as well as too narrow."], "values": {"electron_mass_mₑ": 0.57, "electron_masses_by_direction_mₑ": {"along a": 0.46, "along c": 0.52, "along b": 0.85}, "electron_density_of_states_mass_mₑ": 1.7, "effective_density_of_conduction_states_at_300_K_per_cm3": 5.6e+19, "conduction_bottom_at": "near k = (0.39, 0, 0.1)", "distance_to_the_next_conduction_band_eV": 0.02, "hole_mass_mₑ": 0.48, "hole_masses_by_direction_mₑ": {"along c": 0.23, "along a": 0.68, "along b": 2.2}, "hole_density_of_states_mass_mₑ": 1.4, "effective_density_of_valence_states_at_300_K_per_cm3": 4.1e+19, "valence_top_at": "near k = (0.27, 0, 0)", "distance_to_the_next_valence_band_eV": 0.0}, "structure": {"cell": {"a": 6.024, "b": 11.638, "c": 3.623}, "sites": [["Y", "4g", 0.1272, 0.1496, 0], ["Mo", "4g", 0.1285, 0.417, 0], ["B", "4h", 0.024, 0.6932, 0.5], ["B", "4h", 0.1138, 0.5473, 0.5], ["B", "4h", 0.1339, 0.9681, 0.5], ["B", "4h", 0.214, 0.8142, 0.5]], "relaxed_in": "r²SCAN", "starting_structure": "a measured one from the Crystallography Open Database"}, "ground_state": {"method": "r²SCAN", "program": "dft", "energy_above_hull_meV_per_atom": 0, "magnetic_order": "none"}, "run_times": {"this_property": ["r²SCAN single point with band energies, 6 runs (24 atoms, 135 k-points): from 13 s (bands at 50 k-points) to 45 s (bands at 320 k-points) on 16 vCPUs, summing to 2.9 min.", "r²SCAN single point with band energies (24 atoms, 135 k-points, bands at 2 k-points): 13 s on 4 vCPUs (AMD EPYC).", "BoltzTraP2, band interpolation and Boltzmann transport (24 atoms, 8 bands, 783 irreducible k-points): 19 s on 4 vCPUs (Intel Xeon).", "Together these used 48 vCPU-minutes."]}}